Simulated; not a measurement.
{"formula": "Ti7Co6", "space_group": "R-3m", "property": "orbital make-up of the electronic states", "method": {"name": "r²SCAN, with Löwdin's projections of the states", "program": "our DFT code", "known_error": "In our tests on 61 crystals, our DFT code and VASP agreed within 0.05 eV on a centre and 1 point on a share nine times in ten, but another choice of orbitals often changes a share by 10 to 60% of itself, and typically moves a centre by 0.1 eV, or by 0.3 for an early metal's d and 0.7 for a metal's p."}, "notes": ["Our DFT code projects the states on free atoms' orbitals, made orthogonal by Löwdin's method, and our own script averages over energy, so counts and shares are approximate.", "A shell's centre is the mean energy of the middle 80% of its filled states, over all its element's atoms, and its marks are the means around their 10% and 90% points. Its count includes its share of the bonds, so a formally empty shell has one too.", "Energies are from the Fermi level, and states are counted down to −12 eV, or −17 for Ti 3d. A shell may have gaps between its marks, so its centre is a mean and needn't be a level. Weight in a distant band can pull a mark far out, and the centre too.", "Densities of states are of both spins, and are converged to about 5%, except beside narrow peaks and in dips. Those at the Fermi level are averaged over about 0.1 eV, so beside a steep edge they take in its tail.", "The rest of the states lies in shells that aren't named, such as most elements' outer s, or in no orbital, as between the atoms. Most metals' empty p shells aren't projected on, so their neighbours' counts and shares take in part of that weight.", "The remaining notes are on the crystal's structure and ground state.", "r²SCAN puts the magnetic metals Cr, Fe and Co too low in energy beside many of their compounds, so one that has been made can seem unstable, most of all where that element is among its competing phases."], "caution": "The crystal's structure or ground state is in some doubt; see the notes after the results.", "structure": {"cell": {"a": 4.916, "c": 24.657}, "sites": [["Ti", "3a", 0, 0, 0], ["Ti", "6c", 0, 0, 0.167], ["Ti", "6c", 0, 0, 0.3423], ["Ti", "6c", 0, 0, 0.4472], ["Co", "18h", 0.1642, 0.8358, 0.7448]], "relaxed_in": "r²SCAN", "starting_structure": "a calculated one from the Open Quantum Materials Database"}, "values": {"filled_shells": {"Ti 3d": {"electrons_per_atom": 3.0, "centre_eV": -1.81, "lower_mark_eV": -3.8, "upper_mark_eV": -0.3}, "Co 3d": {"electrons_per_atom": 7.9, "centre_eV": -2.1, "lower_mark_eV": -3.5, "upper_mark_eV": -0.7}}, "states_at_the_fermi_level_per_eV_per_atom": 0.79, "mean_states_per_eV_per_atom_in_ranges_from_the_fermi_level": {"−1.5 to 0 eV": 1.31, "−0.3 to 0 eV": 0.9, "0 to 0.3 eV": 0.91, "0 to 1.5 eV": 1.07}, "shares_at_the_fermi_level_percent": {"Ti 3d": 51, "Co 3d": 39, "the rest": 9}, "states_at_the_fermi_level_per_eV_per_atom_of_its_element": {"Ti 3d": 0.75, "Co 3d": 0.67}}, "ground_state": {"method": "r²SCAN", "program": "our DFT code", "energy_above_hull_meV_per_atom": 157, "magnetic_order": "antiferromagnetic", "kind_of_order_is_decided_in_this_method": false}, "notes_on_the_results": {"notes": ["Within 1.5 eV of the Fermi level the density of states, per eV and atom and averaged over about 0.1 eV, is highest (1.69) at −1.05 eV. Within 1.5 eV of the Fermi level it is lowest (0.69) at +1.25 eV.", "The remaining notes are on the crystal's structure and ground state.", "The magnetic order is undecided, since the lowest states are too close to rank with confidence. DFT often gives a metal weak moments that the real one lacks, so this one's may not be real."]}, "run_times": {"this_property": ["Our DFT code, r²SCAN single point with density of states (26 atoms, 9×9×9 k-mesh, 16×16×16 k-mesh for the density of states, spin-polarised): 10 min on 16 vCPUs (AMD EPYC)."]}}